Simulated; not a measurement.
{"formula": "Se", "space_group": "P3_221", "property": "the electronic and static permittivities, Born charges and optical vibrations at Γ", "method": {"name": "the dielectric response, starting from the crystal as relaxed in PBE0", "program": "our DFT code", "run_in": "PBE0", "as_run": ["Our DFT code calculated the response to a field and the vibrations at Γ by perturbation theory in PBE0, for the relaxed crystal."], "by_quantity": ["birefringence: PBE0, of the electrons alone, at long wavelengths; in size", "refractive index: PBE0, of the electrons alone, at long wavelengths"], "in_general": "Perturbation theory gives the electronic permittivity and, except in most magnets, the Born charges. Where it can't take the ground state's functional, another stands in. Harmonic vibrations give the ions' part. Against measurements, r²SCAN's electronic permittivity was typically 5% off (HSE06's 2%), at worst 31% high or 66% low, and the top frequency 3%. Across 120 crystals, r²SCAN's static permittivity was typically 4% off below 20, and 21% above. Our DFT code gives the electrons' response and force constants. A repeat uses VASP. Our own scripts take slopes where runs give only forces or Berry phases, impose symmetry and sum rules, find the modes, and apply Gonze and Lee's formulas."}, "notes": ["Our DFT code calculated the response to a field and the vibrations at Γ by perturbation theory in PBE0, for the relaxed crystal."], "caution": "Some of these results are doubtful; see the notes after them.", "values": {"electronic_permittivity": 5.27, "static_permittivity": 5.4, "refractive_index": 2.295, "birefringence": 0.755, "lowest_optical_vibration_at_Γ_in_cm⁻¹": 68, "highest_vibration_at_Γ_without_the_longitudinal_shift_in_cm⁻¹": 274, "highest_vibration_at_Γ_with_the_longitudinal_shift_in_cm⁻¹": 274}, "structure": {"cell": {"a": 4.846, "c": 4.876}, "sites": [["Se", "3a", 0.2013, 0, "2/3"]], "relaxed_in": "PBE0", "starting_structure": "a measured one from the Crystallography Open Database"}, "notes_on_the_results": {"notes": ["Electronic permittivity ε∞, with the ions held: 4.06 in the plane of a and b and 7.67 along c, with a mean of 5.27. Well below the gap and above the vibrations, the mean gives a refractive index of 2.295, and the birefringence is 0.755, with the higher index for a field along c.", "Born charges in e, as means over directions: Se 0.00 (principal values −0.39, +0.19 and +0.20).", "Static permittivity, with the ions free and the cell held: 4.15 in the plane of a and b and 7.91 along c, with a mean of 5.40. Of the 0.14 that the ions add to the mean, 0.08 comes from the vibration at 68 cm⁻¹ (kinetic energy 100% Se) and 0.06 from that at 131 cm⁻¹ (100% Se). The polar vibrations' mean frequency, weighted by what each adds and taken over inverse squares, is 82 cm⁻¹.", "Optical vibrations at Γ, without the longitudinal shift, in cm⁻¹: 68*, 131* (×2), 258* (×2), 274. Those marked * are infrared-active. With the field that a long polar wave brings, the polar vibrations reach 258 cm⁻¹ at most, so the highest frequency is still the 274 of one that isn't polar."], "on_the_method": {"caveats": ["Its layers, chains or molecules are all but unbound in this functional, so its volume probably depends on where the relaxation stopped."]}}, "run_times": {"this_calculation": ["Our DFT code, PBE0 DFPT Γ-point phonons with their ground state (3 atoms, 180 k-points): 2.8 min on 16 vCPUs (AMD EPYC).", "Our DFT code, PBE0 single point (3 atoms, 4×4×4 k-mesh): 6 s on 16 vCPUs (AMD EPYC).", "Our DFT code, PBE0 DFPT permittivity and Born charges with their ground state, 2 runs (3 atoms): 63 s (4×4×4 k-mesh) and 2.5 min (180 k-points) on 16 vCPUs (AMD EPYC).", "Together these used 1.7 vCPU-hours."]}}